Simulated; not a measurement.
{"formula": "La2RuRh3Si4", "space_group": "P-4m2", "property": "optical response and colour of a metal", "method": {"name": "r²SCAN", "program": "dft", "known_error": "In our tests on 21 metals, its reflectance near 633 nm missed the measured one by 4 percentage points in the median, but by 19 to 28 in copper, TiN and AuAl₂, and in an earlier test by 38 in VN."}, "notes": ["The spectrum is that of independent particles, without local fields or spin–orbit coupling. The free electrons' damping isn't calculated, but taken as 0.1 eV. The transitions between bands are smeared by 0.1 eV, and their lifetimes, which would smooth peaks and dips, are left out.", "A reflectance is a flat surface's at normal incidence, and the colour is that of its mirror reflection in daylight. They and ε are means over polarisations. The film is free-standing and has that mean ε, and the sunlight is AM1.5G. The sphere is far smaller than the wavelength, and a value for a range is a mean over photon energy.", "r²SCAN misplaces the f levels of La, so the transitions from or to them are unreliable.", "The lowest plasmon is taken as the first energy at which ε₁ rises through zero with an ε₂ under 2, or under 5 if that zero is sharp. The strongest peak of energy loss can lie far higher. Over 8 eV ε₁ often grazes zero, so the plasmon can be many eV wide, and another zero could have counted. Its energy hasn't been tested against measurement."], "structure": {"cell": {"a": 4.151, "c": 10.26}, "sites": [["La", "2g", 0, 0.5, 0.2472], ["Ru", "1a", 0, 0, 0], ["Rh", "1b", 0.5, 0.5, 0], ["Rh", "1c", 0.5, 0.5, 0.5], ["Rh", "1d", 0, 0, 0.5], ["Si", "2g", 0, 0.5, 0.6196], ["Si", "2g", 0, 0.5, 0.8858]], "relaxed_in": "r²SCAN", "starting_structure": "a guess, made by putting other elements into another crystal's structure, and relaxing or resizing it with learned potentials"}, "values": {"unscreened_plasma_energy_of_free_electrons_eV": 3.59, "least_unscreened_plasma_energy_over_polarisations_eV": 3.11, "polarisation_of_plasmon_and_onset": "along c", "lowest_plasmon_eV": 14.82, "interband_onset_eV": null, "reflectance_percent": {"450 nm": 42, "550 nm": 42, "633 nm": 46, "650 nm": 48}, "permittivity_at_633_nm": {"ε1": 2.1, "ε2": 13}, "interband_ε2": {"0.5 eV": 37, "0.75 eV": 30, "1 eV": 23, "1.25 eV": 19, "1.5 eV": 17, "2 eV": 13, "3 eV": 11, "5 eV": 9.3}, "colour_CIELAB": {"L*": 72, "a*": 1, "b*": 2, "C*": 2}, "sunlight_absorbed_by_an_opaque_piece_percent": 47, "daylight_through_a_10_nm_film_percent": 32, "width_of_hyperbolic_range_eV": 0.0, "absorption_of_a_small_sphere_in_water_um2_per_um3": {"400 to 700 nm": 18, "700 to 1350 nm": 6.9}, "mean_interband_ε2_from_800_to_2500_nm": 24}, "ground_state": {"method": "r²SCAN", "program": "dft", "energy_above_hull_meV_per_atom": 0, "magnetic_order": "none"}, "notes_on_the_results": {"notes": ["The DFT code found the electrons' ground state again for the spectrum, with its own PAW datasets, at the structure that an earlier build had relaxed. The spectrum's ε₁ includes, at each photon energy, the part from the empty bands above those that are summed, and from the atoms' cores where their datasets allow that.", "The free electrons' plasma energy is 3.59 eV (3.1 across c and 4.4 along c). The plasmon is given for light polarised along c, where the crystal conducts best. That polarisation's ε₁ first rises through zero at 2.13 eV, but with an ε₂ of 7.3 that is too damped to count as a plasmon. The lowest zero that is sharp, or has little loss, is the plasmon at 14.82 eV.", "For light polarised along c, the ε₂ of the transitions between bands is already over 1 at 0.3 eV, the lowest energy that is looked at, so no onset is given. A clear window, in which it stays under 1 just above the plasmon, is looked for only where the plasmon lies under 5 eV.", "At 633 nm, by axis, ε is 4.3 + 16i across c and −2.2 + 8.2i along c.", "The absorption of a small sphere of it in water has no strong, clear peak between 0.5 and 5 eV, but rises to 43 μm² per μm³ by 5 eV. The sphere's plasmon needs ε₁ near −3.5 and a small ε₂.", "From 0.61 eV to 2.12 eV, ε₁ is negative for one polarisation and positive for another, and that is the widest of several such stretches. But to count as hyperbolic it has to be larger in size than ε₂ in both, and no such range is 0.05 eV wide. Within that stretch it comes nearest at 1.04 eV, where ε is 7.8 + 27i across c and −31 + 16i along c."]}, "run_times": {"this_property": ["r²SCAN single point with independent-particle optics (10 atoms, 384 k-points, 98 empty bands, k·p interpolation between 192 of the k-points): 50 s on 16 vCPUs (Intel Xeon)."]}}